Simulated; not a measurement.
{"formula": "Mg8In3", "space_group": "C2/m", "property": "optical response and colour of a metal", "method": {"name": "r²SCAN", "program": "dft", "known_error": "In our tests on 21 metals, its reflectance near 633 nm missed the measured one by 4 percentage points in the median, but by 19 to 28 in copper, TiN and AuAl₂, and in an earlier test by 38 in VN."}, "notes": ["The spectrum is that of independent particles, without local fields or spin–orbit coupling. The free electrons' damping isn't calculated, but taken as 0.1 eV. The transitions between bands are smeared by 0.1 eV, and their lifetimes, which would smooth peaks and dips, are left out.", "A reflectance is a flat surface's at normal incidence, and the colour is that of its mirror reflection in daylight. They and ε are means over polarisations. The film is free-standing and has that mean ε, and the sunlight is AM1.5G. The sphere is far smaller than the wavelength, and a value for a range is a mean over photon energy.", "The lowest plasmon is taken as the first energy at which ε₁ rises through zero with an ε₂ under 2, or under 5 if that zero is sharp. The strongest peak of energy loss can lie far higher. Over 8 eV ε₁ often grazes zero, so the plasmon can be many eV wide, and another zero could have counted. Its energy hasn't been tested against measurement."], "values": {"unscreened_plasma_energy_of_free_electrons_eV": 6.88, "least_unscreened_plasma_energy_over_polarisations_eV": 6.5, "polarisation_of_plasmon_and_onset": "none, as they are those of the mean ε", "lowest_plasmon_eV": 11.34, "interband_onset_eV": null, "reflectance_percent": {"450 nm": 87, "550 nm": 86, "633 nm": 85, "650 nm": 85}, "permittivity_at_633_nm": {"ε1": -34, "ε2": 19}, "interband_ε2": {"0.5 eV": 124, "0.75 eV": 75, "1 eV": 56, "1.25 eV": 41, "1.5 eV": 39, "2 eV": 17, "3 eV": 4.5, "5 eV": 0.94}, "plasmonic_quality_−ε1/ε2_at_633_nm": 1.8, "colour_CIELAB": {"L*": 94, "a*": 0, "b*": -1, "C*": 1}, "sunlight_absorbed_by_an_opaque_piece_percent": 14, "daylight_through_a_10_nm_film_percent": 17, "width_of_hyperbolic_range_eV": 0.0, "absorption_of_a_small_sphere_in_water_um2_per_um3": {"400 to 700 nm": 5.4, "700 to 1350 nm": 1.7}, "mean_interband_ε2_from_800_to_2500_nm": 61}, "structure": {"cell": {"a": 9.96, "b": 4.468, "c": 11.479, "beta": 105.03}, "sites": [["Mg", "4i", 0.1795, 0, 0.2712], ["Mg", "4i", 0.2745, 0, 0.9109], ["Mg", "4i", 0.3663, 0, 0.5461], ["Mg", "4i", 0.4535, 0, 0.1817], ["In", "2a", 0, 0, 0], ["In", "4i", 0.0971, 0, 0.6401]], "relaxed_in": "r²SCAN", "starting_structure": "a calculated one from the Alexandria database"}, "ground_state": {"method": "r²SCAN", "program": "dft", "energy_above_hull_meV_per_atom": 18, "magnetic_order": "none"}, "notes_on_the_results": {"notes": ["The free electrons' plasma energy is 6.88 eV (7.1 along b, 7.0 at 41° from a and 6.5 at 26° from c). With the transitions between bands, the lowest plasmon lies at 11.34 eV, where the mean ε₁ rises through zero and ε₂, with the free electrons' part, is 0.08.", "The mean ε₂ of the transitions between bands is already over 1 at 0.3 eV, the lowest energy that is looked at, so no onset is given. A clear window, in which it stays under 1 just above the plasmon, is looked for only where the plasmon lies under 5 eV.", "At 633 nm, depending on the polarisation, the reflectance runs from 82 to 88%, a contrast of 6 points.", "The absorption of a small sphere of it in water has no strong, clear peak between 0.5 and 5 eV, but rises to 169 μm² per μm³ by 5 eV. The sphere's plasmon needs ε₁ near −3.5 and a small ε₂."]}, "run_times": {"this_property": ["r²SCAN single point with independent-particle optics (11 atoms, 288 k-points, 144-point k-mesh for the optics, 132 bands, k·p interpolation between the k-points): 47 s on 16 vCPUs (AMD EPYC)."]}}